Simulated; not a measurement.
{"material": "amorphous SiO₂/largely crystalline HfO₂ with an oxide layer of 75% Ti and 25% Yb", "family": "dipole layers between amorphous silica and largely crystalline hafnia", "design": {"dopant": "Ti", "codopant": "Yb", "share": 25}, "added_cations_1e14_per_cm2": {"Ti": 5.44, "Yb": 1.81}, "method": "Learned potentials made this structure. NEP89 quenched the two films, and PET-MAD relaxed them, and then, with every mass set to 25 u, melted the middle of the stack at 5000 K, held it at 3200 K for 4.5 ps, cooled it to 1400 K in 9 ps and then to 100 K, and relaxed it. r²SCAN in VASP at 420 eV (PAW, Γ point, dipole correction) then relaxed it for up to 12 steps, towards 0.12 eV/Å. Atoms tagged 0 stayed where the potentials put them, and those tagged 2 moved as one body. A threshold shift is the vacuum step of a blank, which is the same stack with a layer of HfO₂, less this stack's. The learned potential is poor for open 4f shells, so it melted Lu in place of Yb, and only the DFT relaxation tells the two apart. There Yb is trivalent, with its 4f electrons held in the core, so their levels are left out of the gap. Our DFT code has no PAW file of Eu, Gd or Yb with 4f in the core, so VASP calculated these cells. The undoped ones are our DFT code's.", "check_against_measurements": "This method missed its check: for six elements, differences between mean shifts were 0.32 V off, where 0.25 was allowed and predicting no change gives 0.44. That supports a large change's direction, and not its size. The other quantities are unchecked. Measured with Ti alone, in other stacks: about +0.25 V for 1 nm of its oxide (Maeng et al., Applied Physics Letters 96, 082905, 2010). No measured shift was compared for Yb.", "limits": "There is no silicon channel, gate metal or fixed charge, and the layer was put at the interface by hand. The potentials have no explicit long-range electrostatics. PET-MAD's energies favour large dipoles more than r²SCAN's do, so it probably exaggerates differences between layers. The slab's free faces can set its gap. The melt's height is fixed by an assumed volume for each oxide, which the added thickness mostly repeats.", "note": "This is one small glass. Its step scatters from glass to glass by 0.6 to 1.2 V, depending on the layer, so only the mean of many is a prediction. A state's shares are of its weight inside VASP's PAW spheres, and another division would give other shares.", "zero_of_the_shifts": "The blank only adds HfO₂ to HfO₂, which should shift nothing, yet its vacuum step lies 0.26 ± 0.05 V from that of the stack with no layer, for an unknown cause. So the zero of these shifts is unsure by about that much, and those from the blank were mostly more negative than the measured ones. This layer's mean shift is negative from the blank and positive from the stack with no layer, so the calculation doesn't show which way it moves a threshold.", "threshold_shift_of_all_cells_V": {"mean": -0.087, "standard_error": 0.07, "cells": 126, "mean_from_the_stack_with_no_layer": 0.182}, "r2SCAN": {"vacuum_step_hafnia_less_silica_eV": -0.751, "slab_gap_eV": 2.681, "highest_filled_state_shares": {"O": 0.91, "Si": 0.0, "Hf": 0.08, "Ti": 0.0, "Yb": 0.0}, "lowest_empty_state_shares": {"O": 0.08, "Si": 0.0, "Hf": 0.03, "Ti": 0.89, "Yb": 0.0}, "threshold_shift_V": -0.34, "largest_force_left_eV_per_angstrom": 0.226, "dopants": {"Ti": {"effective_coordination_number": 3.95, "oxygen_bond_angstrom": 1.842, "share_of_its_oxygens_on_Si": 0.18, "share_of_its_oxygens_on_Hf": 0.73}, "Yb": {"effective_coordination_number": 5.33, "oxygen_bond_angstrom": 2.223, "share_of_its_oxygens_on_Si": 0.0, "share_of_its_oxygens_on_Hf": 0.9}}, "Si_O_Si_bridges": 46, "oxygens_on_one_Si": 4, "O_O_bonds": 0}, "structure_from_the_learned_potentials": {"cell_angstrom": [10.5, 10.5, 29.0], "elements": "O O O Si O O Si Si O O O O O O Si O O Si Si O O O Si O O Si Si Si Si O O O Si Si O O O O O O O O O Si O Si O O O O O O Si Si Si O Si O Si O Si O O Si O Si Si O O O O O O O Hf Hf O O O Hf O O O Hf O Hf Hf O O O O Hf O Hf O O Hf O Hf O Hf O O Hf O Hf O O O O O O Hf O O O O Hf Hf Hf O O O O O Hf O Hf O O O Hf Hf Hf O O Hf O Hf O O O O O O O O O Ti Ti Ti Ti Yb O O O Ti O O Ti O O O O O O Yb", "tags": "01010100010011000111100111110000001010000111001100110011100000001111001121211112211112222111111121111222212212222111221122211112121121122122112111111111111111111111111", "positions_angstrom": [[1.491, 1.993, 8.738], [2.051, 4.255, 10.17], [9.067, 2.102, 5.232], [4.71, 9.152, 11.569], [9.126, 8.83, 7.389], [1.914, 6.255, 11.944], [10.117, 4.784, 8.113], [3.852, 3.66, 6.401], [1.049, 8.034, 7.456], [4.971, 8.48, 10.123], [8.272, 7.332, 5.389], [5.706, 0.946, 7.959], [7.567, 2.309, 9.469], [0.272, 10.134, 8.952], [5.2, 6.271, 7.015], [8.322, 10.027, 5.194], [3.523, 3.583, 7.961], [0.712, 0.964, 9.728], [1.972, 4.68, 11.748], [6.746, 0.353, 15.2], [8.673, 8.842, 11.591], [2.605, 4.09, 5.488], [10.39, 8.672, 8.392], [1.737, 0.554, 10.916], [0.512, 4.184, 12.334], [8.883, 2.975, 10.162], [7.48, 9.898, 11.475], [9.504, 4.818, 12.249], [1.323, 4.971, 5.863], [8.034, 4.657, 5.585], [4.728, 7.453, 6.009], [4.507, 6.543, 8.463], [7.152, 0.854, 8.71], [3.943, 8.838, 6.305], [2.507, 7.742, 9.932], [4.949, 4.838, 6.311], [9.734, 4.333, 9.616], [9.481, 3.463, 7.409], [6.614, 1.457, 5.513], [8.233, 0.871, 7.491], [0.058, 4.29, 5.123], [7.217, 10.238, 9.888], [2.848, 1.845, 12.89], [3.875, 7.887, 9.095], [1.112, 4.947, 7.491], [1.286, 8.006, 5.844], [9.935, 1.751, 10.335], [3.618, 2.282, 10.277], [4.82, 10.1, 5.878], [6.773, 6.34, 7.276], [8.509, 3.693, 11.59], [10.012, 7.698, 9.61], [9.26, 3.594, 5.792], [5.319, 1.043, 6.368], [2.666, 3.065, 9.225], [3.482, 8.368, 12.293], [3.128, 1.246, 11.428], [9.29, 6.03, 7.474], [9.034, 8.709, 5.765], [0.013, 8.662, 5.115], [8.076, 6.075, 6.392], [2.578, 8.879, 5.455], [1.52, 6.485, 5.366], [8.101, 0.973, 5.868], [6.183, 9.191, 12.276], [2.18, 7.753, 11.526], [9.849, 7.822, 11.216], [0.739, 8.446, 11.799], [3.565, 8.89, 7.884], [4.25, 2.17, 5.972], [4.334, 0.194, 11.452], [7.751, 0.714, 12.346], [6.882, 5.346, 23.178], [3.132, 10.21, 14.741], [4.17, 5.583, 23.278], [2.234, 8.516, 19.434], [6.472, 0.092, 19.543], [8.895, 4.947, 13.771], [6.912, 7.56, 19.552], [4.286, 1.68, 23.318], [8.194, 0.231, 23.32], [3.18, 9.496, 21.122], [0.192, 0.196, 14.653], [4.576, 6.256, 16.395], [8.983, 0.636, 17.684], [6.951, 7.273, 22.492], [1.388, 3.539, 21.709], [5.248, 7.296, 23.711], [10.468, 3.463, 23.297], [1.963, 0.976, 16.738], [1.676, 8.647, 17.272], [9.835, 1.372, 19.317], [2.728, 6.072, 15.472], [8.914, 7.591, 19.851], [8.458, 1.207, 20.909], [3.295, 4.31, 12.583], [9.544, 9.054, 23.113], [2.918, 6.918, 20.486], [3.85, 5.314, 19.404], [3.144, 6.592, 17.964], [3.44, 9.874, 16.652], [8.01, 8.031, 23.885], [8.297, 6.156, 21.347], [9.16, 5.083, 22.872], [5.677, 1.93, 21.885], [2.054, 3.065, 17.091], [2.7, 2.09, 22.236], [4.88, 5.37, 21.463], [5.564, 5.592, 18.071], [2.316, 4.996, 22.715], [2.965, 10.472, 23.477], [8.469, 8.987, 21.403], [6.372, 3.852, 21.73], [6.873, 2.715, 17.233], [0.459, 7.142, 19.954], [10.471, 6.915, 15.9], [10.243, 6.743, 23.358], [4.159, 8.91, 22.947], [7.27, 4.304, 18.231], [6.702, 0.755, 17.382], [4.617, 3.63, 23.792], [5.478, 10.491, 23.438], [8.005, 3.27, 22.776], [8.533, 8.643, 15.516], [3.559, 3.884, 17.998], [8.705, 7.047, 16.724], [6.262, 3.833, 19.838], [9.371, 1.775, 22.655], [6.558, 9.135, 17.364], [0.192, 0.325, 23.265], [5.698, 2.542, 13.51], [1.838, 1.159, 14.619], [6.814, 0.09, 21.812], [0.027, 4.658, 19.139], [4.546, 8.179, 15.901], [2.863, 7.323, 23.173], [1.673, 0.194, 21.744], [3.178, 2.874, 15.281], [1.28, 6.801, 21.966], [5.785, 8.744, 21.544], [0.356, 1.865, 21.17], [10.418, 4.947, 21.251], [0.822, 8.77, 22.081], [4.016, 9.021, 18.622], [5.21, 4.876, 14.829], [0.601, 3.085, 15.468], [2.043, 4.416, 20.032], [6.744, 6.666, 15.968], [1.609, 6.658, 16.675], [4.165, 3.458, 13.927], [7.14, 1.515, 13.878], [5.876, 8.939, 19.031], [10.186, 9.771, 16.432], [8.414, 4.829, 16.285], [8.957, 3.349, 19.164], [9.31, 8.389, 18.081], [9.478, 3.786, 15.197], [9.49, 6.332, 11.708], [8.858, 5.855, 18.587], [6.979, 5.518, 14.486], [6.759, 6.834, 13.483], [8.468, 2.451, 14.655], [4.775, 0.722, 17.129], [0.946, 10.262, 19.767], [0.998, 4.997, 17.426], [0.733, 2.671, 18.594], [6.497, 8.659, 14.972]]}, "structure_after_r2SCAN": {"cell_angstrom": [10.5, 10.5, 29.0], "elements": "O O O Si O O Si Si O O O O O O Si O O Si Si O O O Si O O Si Si Si Si O O O Si Si O O O O O O O O O Si O Si O O O O O O Si Si Si O Si O Si O Si O O Si O Si Si O O O O O O O Hf Hf O O O Hf O O O Hf O Hf Hf O O O O Hf O Hf O O Hf O Hf O Hf O O Hf O Hf O O O O O O Hf O O O O Hf Hf Hf O O O O O Hf O Hf O O O Hf Hf Hf O O Hf O Hf O O O O O O O O O Ti Ti Ti Ti Yb O O O Ti O O Ti O O O O O O Yb", "tags": "01010100010011000111100111110000001010000111001100110011100000001111001121211112211112222111111121111222212212222111221122211112121121122122112111111111111111111111111", "positions_angstrom": [[1.491, 1.993, 8.738], [2.075, 4.226, 10.21], [9.067, 2.102, 5.232], [4.769, 9.088, 11.551], [9.126, 8.83, 7.389], [2.084, 6.153, 12.026], [10.117, 4.784, 8.113], [3.852, 3.66, 6.401], [1.049, 8.034, 7.456], [5.004, 8.431, 10.095], [8.272, 7.332, 5.389], [5.706, 0.946, 7.959], [7.567, 2.305, 9.468], [0.255, 10.135, 8.94], [5.2, 6.271, 7.015], [8.322, 10.027, 5.194], [3.523, 3.583, 7.961], [0.712, 0.954, 9.718], [2.034, 4.576, 11.818], [7.05, -0.074, 15.209], [8.718, 8.772, 11.554], [2.605, 4.09, 5.488], [10.39, 8.672, 8.392], [1.745, 0.496, 10.88], [0.539, 4.136, 12.394], [8.891, 2.962, 10.156], [7.528, 9.833, 11.442], [9.532, 4.769, 12.267], [1.323, 4.971, 5.863], [8.034, 4.657, 5.585], [4.728, 7.453, 6.009], [4.507, 6.543, 8.463], [7.152, 0.854, 8.71], [3.943, 8.838, 6.305], [2.522, 7.669, 9.945], [4.949, 4.838, 6.311], [9.75, 4.317, 9.611], [9.481, 3.463, 7.409], [6.614, 1.457, 5.513], [8.233, 0.871, 7.491], [0.058, 4.29, 5.123], [7.253, 10.214, 9.862], [2.882, 1.568, 12.936], [3.873, 7.876, 9.095], [1.112, 4.947, 7.491], [1.286, 8.006, 5.844], [9.945, 1.742, 10.335], [3.611, 2.238, 10.295], [4.82, 10.1, 5.878], [6.773, 6.34, 7.276], [8.522, 3.679, 11.577], [10.055, 7.669, 9.6], [9.26, 3.594, 5.792], [5.319, 1.043, 6.368], [2.677, 3.049, 9.239], [3.54, 8.316, 12.272], [3.151, 1.14, 11.404], [9.29, 6.03, 7.474], [9.034, 8.709, 5.765], [0.013, 8.662, 5.115], [8.076, 6.075, 6.392], [2.578, 8.879, 5.455], [1.52, 6.485, 5.366], [8.101, 0.973, 5.868], [6.246, 9.116, 12.231], [2.245, 7.651, 11.553], [9.898, 7.755, 11.21], [0.795, 8.322, 11.821], [3.565, 8.89, 7.884], [4.25, 2.17, 5.972], [4.383, 0.122, 11.36], [7.844, 0.63, 12.323], [6.987, 4.624, 23.107], [3.238, 9.802, 14.686], [4.275, 4.861, 23.207], [2.44, 7.861, 19.372], [6.561, -0.526, 19.485], [8.896, 4.841, 13.778], [7.078, 6.964, 19.404], [4.392, 0.958, 23.247], [8.299, -0.491, 23.249], [3.323, 8.787, 21.073], [0.292, -0.299, 14.682], [4.737, 5.782, 16.344], [9.054, 0.062, 17.703], [7.057, 6.551, 22.421], [1.493, 2.817, 21.638], [5.354, 6.574, 23.64], [10.573, 2.741, 23.226], [2.034, 0.4, 16.734], [1.795, 7.996, 17.108], [9.815, 0.941, 19.294], [2.926, 5.514, 15.406], [9.035, 6.939, 19.771], [8.517, 0.546, 20.856], [3.293, 4.038, 12.646], [9.65, 8.331, 23.042], [3.038, 6.269, 20.442], [3.96, 4.667, 19.381], [3.299, 5.976, 17.906], [3.537, 9.326, 16.551], [8.116, 7.309, 23.814], [8.402, 5.434, 21.276], [9.265, 4.36, 22.801], [5.782, 1.207, 21.814], [2.171, 2.471, 17.171], [2.806, 1.367, 22.165], [4.986, 4.648, 21.392], [5.678, 4.967, 17.967], [2.421, 4.273, 22.644], [3.07, 9.75, 23.406], [8.574, 8.264, 21.332], [6.477, 3.129, 21.659], [6.98, 2.161, 17.144], [0.536, 6.314, 19.887], [10.606, 5.904, 15.734], [10.348, 6.02, 23.287], [4.265, 8.188, 22.876], [7.371, 3.74, 18.158], [6.818, 0.231, 17.349], [4.722, 2.908, 23.721], [5.583, 9.768, 23.367], [8.11, 2.548, 22.705], [8.809, 8.03, 15.489], [3.692, 3.142, 18.136], [8.922, 6.397, 16.623], [6.427, 3.186, 19.772], [9.477, 1.053, 22.584], [6.754, 8.607, 17.261], [0.298, -0.397, 23.194], [5.724, 2.125, 13.587], [1.893, 0.708, 14.637], [6.919, -0.632, 21.741], [0.159, 4.129, 19.131], [4.717, 7.693, 15.835], [2.968, 6.601, 23.102], [1.779, -0.529, 21.673], [3.286, 2.412, 15.358], [1.385, 6.078, 21.895], [5.89, 8.022, 21.474], [0.446, 1.126, 21.096], [10.492, 4.175, 21.206], [0.927, 8.047, 22.01], [4.14, 8.436, 18.51], [5.287, 4.475, 14.745], [0.708, 2.556, 15.48], [2.143, 3.859, 20.049], [6.938, 6.146, 15.876], [1.76, 6.038, 16.599], [4.161, 3.04, 13.944], [7.274, 1.241, 13.956], [6.01, 8.336, 18.91], [10.332, 9.268, 16.491], [8.597, 4.206, 16.349], [9.038, 2.782, 19.128], [9.554, 7.712, 17.997], [9.74, 3.559, 15.123], [9.534, 6.268, 11.703], [8.962, 5.253, 18.52], [6.975, 5.197, 14.27], [6.656, 6.606, 13.393], [8.626, 2.307, 14.464], [4.907, 0.11, 17.046], [1.202, 9.489, 19.704], [1.23, 4.387, 17.469], [0.841, 2.106, 18.647], [6.731, 8.253, 15.026]]}, "run_times": ["melt and quench of 2 cells with the learned potential PET-MAD, 64 runs (167 atoms): 2,597 to 5,814 s each on 4 vCPUs (AMD EPYC, Intel Xeon).", "r²SCAN relaxation in VASP, 128 runs (167 atoms): 1,083 to 16,173 s each on 16 vCPUs (AMD EPYC, Intel Xeon).", "HSE06 single point in VASP, 4 runs (167 atoms): 1,856 to 2,210 s each on 16 vCPUs (AMD EPYC, Intel Xeon)."]}